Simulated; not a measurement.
{"formula": "SrZrP2", "space_group": "R-3m", "property": "surface energy and work function", "of": {"face": "(1 0 -1 1)", "terminations": ["Sr, with P at 0.80 Å beneath it as cut", "P, with Zr at 0.89 Å beneath it as cut"]}, "method": {"name": "r²SCAN on a slab", "program": "dft", "known_error": "In our r²SCAN tests, work functions were 0.2 eV too low on average and up to 0.7 (37 faces of 16 crystals), and five elements' mean surface energies within 21% of measurement; compounds' are untested."}, "notes": ["Those differ slightly, which adds to the error of any difference between the runs, and can by itself fail a check.", "The surface stress is rough: in our test on one face of a metal, it went from 0.8 to 1.9 N/m with the mesh and the thickness.", "The cut breaks 10.9 Sr–P (3.02 Å) and 7.3 Zr–P (2.70 Å) bonds per nm², for the two new faces together.", "The slab's two sides differ, so its energy and stress are their means, and any pair of numbers is in the order of the terminations.", "The slab is bare and stoichiometric. A learned potential (PET-OMat) chose its cut and starting positions, from which r²SCAN relaxed it, with its middle held. A reconstruction may have been missed, and no other thickness was tried."], "caution": "Some of these results are doubtful; see the notes after them.", "values": {"mean_surface_energy_J_per_m2": 1.12, "work_function_eV": [2.08, 5.36], "mean_tensile_surface_stress_averaged_over_directions_N_per_m": 0.0, "outer_atoms_move_out_from_slab_middle_A": [{"Sr": 0.03}, {"P": 0.04}]}, "structure": {"cell": {"a": 3.936, "c": 20.681}, "sites": [["Sr", "3a", 0, 0, 0], ["Zr", "3b", 0, 0, 0.5], ["P", "6c", 0, 0, 0.2369]], "relaxed_in": "r²SCAN", "starting_structure": "a calculated one, made by putting other elements into a structure from the Materials Project or the Crystallography Open Database and relaxing it with the learned potential PET-OMat", "slab": {"atoms": 40, "thickness_A": 16.8, "surface_cell": {"a": 7.26, "b": 7.87, "gamma": 74.3}}}, "ground_state": {"method": "r²SCAN", "program": "dft", "energy_above_hull_meV_per_atom": 0, "magnetic_order": "none"}, "notes_on_the_results": {"notes": ["Relaxing forms new P–P bonds of 2.24 Å, and doubles the face's cell.", "It moves P atoms by up to 1.8 Å, so the values are of a face that has rearranged, and may no longer end as it was cut.", "Another cut of this face gives 1.02 J/m²."]}, "run_times": {"this_property": ["The learned potential PET-OMat, first guess at the structure, which DFT may not use (4 atoms): 8 s on 4 vCPUs (Intel Xeon).", "The learned potential PET-OMat, screening and relaxations of candidate slabs, 3 runs (at most 112 atoms): from 32 s (1 face) to 2.8 min (13 faces) on 16 vCPUs (AMD EPYC), summing to 4.6 min.", "r²SCAN relaxation in a fixed cell (20 atoms, 50 k-points, cell with vacuum, 4 steps): 75 s on 4 vCPUs (Intel Xeon Platinum 8488C).", "r²SCAN single point, 2 runs: 23 s (4 atoms, 2,254 k-points) and 62 s (20 atoms, 98 k-points, cell with vacuum) on 4 vCPUs.", "r²SCAN relaxation in a fixed cell, 3 runs (cell with vacuum): from 29 s (16 atoms, 60 k-points, 5 steps) to 1.8 min (40 atoms, 25 k-points, 7 steps) on 16 vCPUs, summing to 2.8 min.", "r²SCAN single point, 4 runs: from 29 s (8 atoms, 1,120 k-points) to 47 s (40 atoms, 56 k-points, cell with vacuum) on 16 vCPUs, summing to 2.5 min.", "r²SCAN single point (16 atoms, 112 k-points, cell with vacuum): 17 s on 16 vCPUs (AMD EPYC).", "Together these used 2.9 vCPU-hours.", "These runs were for 4 cuts of its faces together."]}}